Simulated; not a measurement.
{"formula": "TiNbPtAl", "space_group": "Pmmm", "property": "optical response and colour of a metal", "method": {"name": "r²SCAN", "program": "dft", "known_error": "In our tests on 21 metals, its reflectance near 633 nm missed the measured one by 4 percentage points in the median, but by 19 to 28 in copper, TiN and AuAl₂, and in an earlier test by 38 in VN."}, "notes": ["The spectrum is that of independent particles, without local fields or spin–orbit coupling. The free electrons' damping isn't calculated, but taken as 0.1 eV. The transitions between bands are smeared by 0.1 eV, and their lifetimes, which would smooth peaks and dips, are left out.", "A reflectance is a flat surface's at normal incidence, and the colour is that of its mirror reflection in daylight. They and ε are means over polarisations. The film is free-standing and has that mean ε, and the sunlight is AM1.5G. The sphere is far smaller than the wavelength, and a value for a range is a mean over photon energy.", "The lowest plasmon is taken as the first energy at which ε₁ rises through zero with an ε₂ under 2, or under 5 if that zero is sharp. The strongest peak of energy loss can lie far higher. Over 8 eV ε₁ often grazes zero, so the plasmon can be many eV wide, and another zero could have counted. Its energy hasn't been tested against measurement."], "structure": {"cell": {"a": 3.728, "b": 4.073, "c": 4.181}, "sites": [["Ti", "1a", 0, 0, 0], ["Nb", "1f", 0.5, 0.5, 0], ["Pt", "1d", 0.5, 0, 0.5], ["Al", "1g", 0, 0.5, 0.5]], "relaxed_in": "r²SCAN", "starting_structure": "a calculated one from the Alexandria database"}, "values": {"unscreened_plasma_energy_of_free_electrons_eV": 5.39, "least_unscreened_plasma_energy_over_polarisations_eV": 4.43, "polarisation_of_plasmon_and_onset": "along b", "lowest_plasmon_eV": 18.81, "interband_onset_eV": null, "reflectance_percent": {"450 nm": 51, "550 nm": 52, "633 nm": 59, "650 nm": 61}, "permittivity_at_633_nm": {"ε1": -5.6, "ε2": 16}, "interband_ε2": {"0.5 eV": 75, "0.75 eV": 55, "1 eV": 44, "1.25 eV": 33, "1.5 eV": 22, "2 eV": 15, "3 eV": 12, "5 eV": 7.6}, "plasmonic_quality_−ε1/ε2_at_633_nm": 0.35, "colour_CIELAB": {"L*": 78, "a*": 5, "b*": 3, "C*": 6}, "sunlight_absorbed_by_an_opaque_piece_percent": 37, "daylight_through_a_10_nm_film_percent": 29, "width_of_hyperbolic_range_eV": 0.0, "absorption_of_a_small_sphere_in_water_um2_per_um3": {"400 to 700 nm": 18, "700 to 1350 nm": 4.5}, "mean_interband_ε2_from_800_to_2500_nm": 44}, "ground_state": {"method": "r²SCAN", "program": "dft", "energy_above_hull_meV_per_atom": 95, "magnetic_order": "none"}, "notes_on_the_results": {"notes": ["The free electrons' plasma energy is 5.39 eV (5.3 along a, 6.3 along b and 4.4 along c). The plasmon is given for light polarised along b, where the crystal conducts best. That polarisation's ε₁ first rises through zero at 3.09 eV, but with an ε₂ of 13 that is too damped to count as a plasmon. The lowest zero that is sharp, or has little loss, is the plasmon at 18.81 eV.", "Up to 8 eV, the mean ε₂ of the transitions between bands has a local peak of 11 at 6.6 eV. For light polarised along b, the ε₂ of the transitions between bands is already over 1 at 0.3 eV, the lowest energy that is looked at, so no onset is given. A clear window, in which it stays under 1 just above the plasmon, is looked for only where the plasmon lies under 5 eV.", "At 633 nm, depending on the polarisation, it reflects 63% along a, 61% along b and 54% along c, a contrast of 9 points.", "The absorption of a small sphere of it in water has no strong, clear peak between 0.5 and 5 eV, but rises to 56 μm² per μm³ by 5 eV. The sphere's plasmon needs ε₁ near −3.5 and a small ε₂.", "From 4.50 eV to 6.63 eV, ε₁ is negative for one polarisation and positive for another, and that is the widest of several such stretches. But to count as hyperbolic it has to be larger in size than ε₂ in both, and no such range is 0.05 eV wide. Within that stretch it comes nearest at 6.45 eV, where ε is −2.3 + 9.6i along a, 0.84 + 11i along b and 2.4 + 10i along c."]}, "run_times": {"this_property": ["r²SCAN single point with independent-particle optics (4 atoms, 972 k-points, 60 bands, k·p interpolation between the k-points): 51 s on 4 vCPUs (AMD EPYC)."]}}